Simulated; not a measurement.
{"formula": "Y4MgMn3O12", "space_group": "P-1", "property": "effective masses", "method": {"name": "r²SCAN+U without spin–orbit coupling or phonons, as the bare bands' conductivity masses, averaged over each edge's carriers at 300 K", "program": "The DFT code and BoltzTraP2 26.3.1", "known_error": "We have no test on magnets, whose masses depend strongly on the functional and the U."}, "notes": ["A carrier's mass is the harmonic mean over directions.", "The distance to the next band is the least at one k-point, among the states within 0.1 eV of the edge.", "A density-of-states mass is that of one band with both spins which would hold as many carriers.", "The moments are held in their order, which a real crystal may have lost at 300 K. Another order, even of nearly the same energy, can halve or double a heavy mass.", "These masses can depend strongly on the U, and with the same U two codes differed by a quarter in one of our tests. Real carriers in such a crystal may hop as small polarons, which are left out.", "Coordinates of k are in the reciprocal axes of the conventional cell.", "The remaining notes are on the crystal's structure and ground state.", "In our tests on oxides, the gap in r²SCAN with a U missed measured ones by 0.5 eV on average, and was about as often too wide as too narrow.", "r²SCAN+U can choose the wrong magnetic order, or give one to a crystal that really has none."], "caution": "Some of these results are doubtful; see the notes after them.", "values": {"electron_mass_mₑ": 1.2, "electron_masses_by_direction_mₑ": {"at 10° from [1−10]": 0.99, "along c": 1.2, "at 13° from [110]": 1.6}, "electron_density_of_states_mass_mₑ": 1.2, "effective_density_of_conduction_states_at_300_K_per_cm3": 3.4e+19, "conduction_bottom_at": "near k = (0.35, 0.34, 0)", "distance_to_the_next_conduction_band_of_its_spin_eV": 0.56, "distance_to_the_conduction_bottom_of_the_other_spin_eV": 1.49, "hole_mass_mₑ": 1.1, "hole_masses_by_direction_mₑ": {"at 4° from [110]": 0.61, "at 6° from the normal to the ab plane": 1.1, "at 8° from [1−10]": 3.1}, "hole_density_of_states_mass_mₑ": 1.2, "effective_density_of_valence_states_at_300_K_per_cm3": 3.4e+19, "valence_top_at": "near k = (0.35, 0.16, 0.48)", "distance_to_the_next_valence_band_of_its_spin_eV": 0.15, "distance_to_the_valence_top_of_the_other_spin_eV": 1.87}, "structure": {"cell": {"a": 5.25, "b": 5.606, "c": 7.553, "alpha": 89.69, "beta": 89.55, "gamma": 89.34}, "sites": [["Y", "2i", 0.0211, 0.5743, 0.7534], ["Y", "2i", 0.4849, 0.0699, 0.7498], ["Mg", "1a", 0, 0, 0], ["Mn", "1b", 0, 0, 0.5], ["Mn", "1e", 0.5, 0.5, 0], ["Mn", "1h", 0.5, 0.5, 0.5], ["O", "2i", 0.1041, 0.0348, 0.2568], ["O", "2i", 0.2071, 0.3199, 0.5574], ["O", "2i", 0.2068, 0.3135, 0.9474], ["O", "2i", 0.3039, 0.8123, 0.5528], ["O", "2i", 0.3176, 0.7907, 0.9418], ["O", "2i", 0.3871, 0.5386, 0.2404]], "relaxed_in": "r²SCAN+U (U = 1.7 eV on Mn)", "starting_structure": "a guess, made by putting other elements into another crystal's structure, and relaxing or resizing it with learned potentials"}, "ground_state": {"method": "r²SCAN+U", "program": "dft", "energy_above_hull_meV_per_atom": 8, "magnetic_order": "ferromagnetic"}, "notes_on_the_results": {"notes": ["HSE06 puts the conduction bottom at zone-boundary point k = (0.5, 0.5, 0), so the electrons' masses may differ from these.", "The gap of these bands, 0.45 eV, is well under HSE06's, 1.66, but HSE06 can overstate the gaps of such compounds, so either may be the nearer.", "The real crystal may be a metal, without these band edges.", "The remaining notes are on the crystal's structure and ground state.", "The gap depends on the magnetic order: on the k-points of the final runs in r²SCAN+U, an order with opposed spins at +9.7 meV per Mn has a gap about 0.3 eV wider than the given order's."]}, "run_times": {"this_property": ["r²SCAN+U single point with band energies, 6 runs (20 atoms, 192 k-points, spin-polarised): from 26 s (bands at 1 k-point) to 56 s (bands at 320 k-points) on 16 vCPUs (AMD EPYC), summing to 4.3 min.", "BoltzTraP2, band interpolation and Boltzmann transport (20 atoms, 3 bands, 616 irreducible k-points): 9 s on 4 vCPUs (AMD EPYC).", "Together these used 69 vCPU-minutes."]}}